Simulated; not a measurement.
{"formula": "CsCdAuS2", "space_group": "Cmme", "property": "relaxed structure and ground state", "method": {"name": "rVV10", "program": "VASP 6.6.1", "in_general": "The crystal is relaxed with density functional theory in VASP, a plane-wave PAW code, using rVV10, a nonlocal van der Waals functional, with spin. DFT starts from a learned potential's guess (PET-MAD or PET-OMat) where that lies near the starting structure, and from the starting structure too where the guess goes far. A few collinear magnetic orders are tried wherever a moment survives, and the relaxation keeps the starting symmetry unless such an order lowers it. All this is at 0 K, for perfectly ordered crystals, without zero-point energy, spin–orbit coupling or a Hubbard U. VASP gives the energies, forces and stresses, and our own optimiser moves the atoms and the cell, with the stress corrected for the finite cutoff."}, "structure": {"cell": {"a": 6.657, "b": 13.885, "c": 6.213}, "sites": [["Cs", "4g", 0, 0.25, 0.2696], ["Cd", "4a", 0.25, 0, 0], ["Au", "4d", 0, 0, 0.5], ["S", "8m", 0, 0.1114, 0.7872]], "relaxed_in": "rVV10", "starting_structure": "a measured one from the Crystallography Open Database", "before_relaxation": {"space_group": "Cmme", "cell": {"a": 6.583, "b": 14.055, "c": 6.037}, "sites": [["Cs", "4g", 0, 0.25, 0.2719], ["Cd", "4a", 0.25, 0, 0], ["Au", "4d", 0, 0, 0.5], ["S", "8m", 0, 0.1087, 0.7881]]}}, "values": {"volume_Å3_per_atom": 28.71, "density_g_per_cm3": 5.86, "formation_energy_eV_per_atom": -0.781, "band_gap_eV": 1.88, "least_direct_gap_eV": 2.12, "magnetic_order": "none"}, "measured": ["Measured at an unlisted temperature: a = 6.583 Å, b = 14.055 Å and c = 6.037 Å (Chemistry - A European Journal, 1998; COD 1510375). The relaxed volume is 2.8% larger. In the measured cell, the relaxed fractional coordinates put every atom within 0.04 Å of its measured place."], "notes_on_the_results": {"notes": ["Relaxed CsCdAuS₂: space group Cmme, 10 atoms in the primitive cell, 28.71 Å³ per atom, 5.86 g/cm³", "Neighbours: Cs has 8 S (2 at 3.56, 2 at 3.75 and 4 at 3.86 Å) and 2 Au at 3.75 Å [distorted CsS₈ cube]. Cd has 4 S at 2.63 Å [CdS₄ tetrahedron, angles 101 to 120°]. Au has 2 S at 2.36 Å (180° apart). S has 1 Au at 2.36 Å, 2 Cd at 2.63 Å and 4 Cs (1 at 3.56, 1 at 3.75 and 2 at 3.86 Å). The shortest Cd–Cd distance is 3.33 Å, Au–Au 3.33 Å and Cd–Au 3.52 Å.", "Formation energy: −0.781 eV per atom, from bcc Cs (space group Im-3m), hcp Cd (space group P6_3/mmc), fcc Au (space group Fm-3m) and orthorhombic S₈ (space group Fddd).", "Magnetism: no moments survive from a start with parallel spins.", "Band gap (rVV10): 1.88 eV, indirect, from the zone-boundary point k = (0, 0, 0.5) to Γ. The least direct gap is 2.12 eV, at Γ. Here k is in the reciprocal axes of the conventional cell."]}, "run_times": {"this_calculation": ["VASP, rVV10 single point, 2 runs (10 atoms): 71 s (16 k-points, spin-polarised, light settings) and 1.8 min (96 k-points) on 16 vCPUs.", "The learned potential PET-OMat, finite-difference Hessian to precondition DFT's relaxation (10 atoms): 8 s on 4 vCPUs (Intel Xeon).", "VASP, rVV10 relaxation (10 atoms, 16 k-points, 3 steps): 1.8 min on 16 vCPUs (Intel Xeon).", "VASP, rVV10 single point with band energies (10 atoms, 36 k-points, bands at 92 k-points): 3.2 min on 16 vCPUs (Intel Xeon).", "Together these used 2.2 vCPU-hours."]}}